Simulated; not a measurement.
{"formula": "YbAl2Si2", "space_group": "P-3m1", "property": "relaxed structure and formation energy", "method": {"name": "r²SCAN", "program": "dft", "known_error": "On alloys and other crystals with few anions or none in our tests, it missed measured formation enthalpies by 0.05 eV per atom and volumes by 1.5% on average."}, "notes": ["A learned potential took the relaxation's first steps, and DFT finished it. No distortion of lower symmetry was looked for, except any that an order of spins or orbitals brings, so the crystal may be unstable against one.", "The hull is built from a list of measured and predicted phases of these elements, in the same method. Most of those were relaxed by a learned potential and then loosely by DFT, which in a few left the potential's cell as it was.", "The states at the Fermi level are averaged over about 0.1 eV.", "The formation energy is relative to fcc Yb, fcc Al and diamond Si.", "Our list of phases has no other structure of this formula, so none was compared.", "r²SCAN binds trivalent Yb too weakly, by about 0.6 eV for each Yb atom beyond its usual error, and divalent YbCl₂ by 0.4, in our tests against measurement. It also puts Yb's filled 4f levels too high, which narrows the gap of a compound of divalent Yb or closes it."], "values": {"formation_energy_eV_per_atom": -0.403, "energy_above_hull_meV_per_atom": 0, "cohesive_energy_eV_per_atom": 4.11, "band_gap_eV": 0.0, "states_at_fermi_level_per_eV_per_atom": 0.39, "unenhanced_sommerfeld_coefficient_mJ_per_K2_per_mol_of_atoms": 0.91, "density_g_per_cm3": 4.68, "volume_Å3_per_atom": 20.09, "magnetic_order": "none", "formation_energy_with_spin_orbit_eV_per_atom": -0.404, "band_gap_with_spin_orbit_eV": 0.0, "states_at_fermi_level_with_spin_orbit_per_eV_per_atom": null, "dimensions_of_bonding": 3, "is_polar": false, "nearest_neighbours_Å": {"Al–Si": 2.5, "Yb–Si": 2.96}, "neighbours": {"Yb": "6 Si at 2.96 Å and 6 Al at 3.43 Å", "Al": "4 Si (3 at 2.50 and 1 at 2.57 Å), 3 Al at 3.02 Å and 3 Yb at 3.43 Å", "Si": "4 Al (3 at 2.50 and 1 at 2.57 Å) and 3 Yb at 2.96 Å"}, "lowest_mixture_of_other_formulas": [{"formula": "Yb3Al4Si6", "space_group": "P-3m1", "share_of_atoms": 0.867, "formation_energy_eV_per_atom": -0.426, "structure_is_by_analogy": true}, {"formula": "Al", "share_of_atoms": 0.133}], "energy_above_that_mixture_meV_per_atom": -34}, "structure": {"cell": {"a": 4.14, "c": 6.768}, "sites": [["Yb", "1a", 0, 0, 0], ["Al", "2d", "1/3", "2/3", 0.3641], ["Si", "2d", "1/3", "2/3", 0.7431]], "relaxed_in": "r²SCAN", "before_relaxation": {"source": "a calculated one from the Materials Project", "space_group": "P-3m1", "cell": {"a": 4.149, "c": 7.052}, "sites": [["Yb", "1a", 0, 0, 0], ["Al", "2d", "1/3", "2/3", 0.3683], ["Si", "2d", "1/3", "2/3", 0.7383]]}}, "notes_on_the_results": {"notes": ["The values with spin–orbit coupling rest on a further run, with no atom moved. All the others leave it out. The states vary steeply with energy near the Fermi level, so their average can be far from the density at that level itself.", "The relaxed crystal is itself among the listed phases, one from the Materials Project, and the Materials Project or the COD lists a sample in its space group.", "No lower state came from starting with parallel or opposed spins. The first, coarse run had moments, which died in the relaxation."]}, "run_times": {"relaxation_and_ground_state": ["r²SCAN single point, 8 runs: from 6 s (5 atoms, 450 k-points, light settings) to 37 s (10 atoms, 225 k-points, spin-polarised, light settings) on 4 vCPUs, summing to 2.5 min.", "r²SCAN single point, 2 runs (10 atoms, 288 k-points, spin-polarised, light settings): 19 to 21 s each on 16 vCPUs (AMD EPYC).", "r²SCAN relaxation, 2 runs (5 atoms, 450 k-points, spin-polarised, 5 steps): 31 to 37 s each on 16 vCPUs (AMD EPYC).", "r²SCAN single point with band energies (5 atoms, 450 k-points, bands at 258 k-points): 21 s on 4 vCPUs (Intel Xeon).", "r²SCAN single point with density of states (5 atoms, 240 k-points, 1,920-point k-mesh for the density of states): 12 s on 4 vCPUs (Intel Xeon).", "r²SCAN+SOC single point with density of states (5 atoms, 240 k-points, 1,920-point k-mesh for the density of states): 17 s on 16 vCPUs (AMD EPYC).", "Together these used 45 vCPU-minutes."]}}